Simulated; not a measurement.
{"formula": "In2SnSe5", "space_group": "P1", "property": "large polarons", "method": {"name": "r²SCAN+rVV10, by Fröhlich's model and Feynman's solution of it, from the band masses, the Born charges and the vibrations at Γ, with the response to a field in r²SCAN", "program": "dft", "known_error": "In our tests on six simple semiconductors and halides, the electrons' coupling lay within 20% of the value that follows from measurements in five (listed by Devreese, arXiv:cond-mat/0004497) and was half of it in CuCl (whose measured phonon we took from memory), and holes, edges of d or f bands and compounds of Pb, Bi or Po weren't tested."}, "notes": ["Spin–orbit coupling is left out. Where an edge is made of the levels of In or Sn or Se, other than s levels, it can change that carrier's mass severalfold, and the other values change with the mass.", "Masses are in electron masses, at the polar phonons' energy from each band edge, and α is the Fröhlich coupling. The model leaves out short-range forces, which can trap a carrier whatever its α.", "The remaining notes are on the crystal's structure and ground state.", "The gap in r²SCAN+rVV10 is typically 20 to 30% too narrow, by our tests."], "caution": "Some of these results are doubtful; see the notes after them.", "structure": {"cell": {"a": 6.569, "b": 6.496, "c": 6.997, "alpha": 70.4, "beta": 70.43, "gamma": 69.76}, "sites": [["In", "1a", 0, 0, 0], ["In", "1a", 0.4419, 0.3858, 0.8248], ["Sn", "1a", 1.0078, 0.5874, 0.5747], ["Se", "1a", 0.0105, 0.6144, 0.9385], ["Se", "1a", 0.2162, 0.8541, 0.2907], ["Se", "1a", 0.2765, 0.1749, 0.6564], ["Se", "1a", 0.6005, 0.213, 0.1382], ["Se", "1a", 0.6604, 0.6114, 0.4888]], "relaxed_in": "r²SCAN+rVV10", "starting_structure": "a calculated one from the Alexandria database"}, "values": {"electron_frohlich_coupling": null, "electron_polaron_binding_meV": null, "electron_polaron_mass_m_e": null, "hole_frohlich_coupling": null, "hole_polaron_binding_meV": null, "hole_polaron_mass_m_e": null, "mean_longitudinal_polar_phonon_meV": null}, "ground_state": {"method": "r²SCAN+rVV10", "program": "dft", "energy_above_hull_meV_per_atom": 112, "magnetic_order": "none"}, "notes_on_the_results": {"notes": ["A polar vibration is so soft that the coupling depends on small errors in the forces. The lowest polar one lies at 32 cm⁻¹, and its kinetic energy is 72% Se and 21% In. Adding (2.5 meV)² to the square of each vibration's energy changes the coupling by more than our limit of 8%.", "ε∞ is 6.63 and ε₀ is 10.9, and 1/ε∞ − 1/ε₀, as a mean over directions, is 0.0594. The longitudinal polar modes that screen most lie between 6 and 32 meV. One mean stands for them only roughly. Of all this, only ε∞ counts as a value.", "Electrons, at Γ: the conductivity mass is 0.19, and α uses ⟨√m⟩² = 0.19. Summed over the polar modes, α is 0.82, and with a mean phonon of 16 meV the length √(ħ/2mω) is 35.1 Å. The polaron is bound by 13.2 meV, and its mass is 0.22. None of these numbers for the electrons counts as a value, since they rest on that soft vibration.", "Holes, at Γ: the conductivity mass is 0.55, and α uses ⟨√m⟩² = 0.93. Summed over the polar modes, α is 1.68, and with a mean phonon of 17 meV the length √(ħ/2mω) is 15.8 Å. The polaron is bound by 28.3 meV, and its mass is 1.1. With the band's anisotropy, the coupling is taken to add to the polaron's mass as α = 3.08 would in a round band. By direction and band, the masses run from about 0.18 to 4.7 or more, so one mass stands for them only roughly. None of these numbers for the holes counts as a value, since they rest on that soft vibration.", "With so narrow a calculated gap, ε∞ and a light band's mass can be far off, and the polarons' values with them."]}, "run_times": {"this_property": ["r²SCAN+rVV10 finite-difference Γ-point phonons with their ground state (8 atoms, 100 k-points): 2.6 min on 16 vCPUs (AMD EPYC).", "r²SCAN DFPT permittivity and Born charges with their ground state (8 atoms, 100 k-points, further k-points of its own for the field's response): 3.1 min on 16 vCPUs (Intel Xeon).", "r²SCAN+rVV10 single point with band energies (8 atoms, 36 k-points, bands at 189 k-points): 12 s on 16 vCPUs (AMD EPYC).", "Together these used 96 vCPU-minutes."]}}